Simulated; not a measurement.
{"formula": "NiSO4", "space_group": "Cmcm", "property": "relaxed structure and ground state", "method": {"name": "r²SCAN", "program": "dft", "in_general": "The crystal is relaxed with density functional theory in a plane-wave PAW code, using r²SCAN, a meta-GGA functional, with spin. DFT starts from a learned potential's guess (PET-MAD or PET-OMat) where that lies near the starting structure, and from the starting structure too where the guess goes far. A few collinear magnetic orders are tried wherever a moment survives, and the relaxation keeps the starting symmetry unless such an order lowers it. All this is at 0 K, for perfectly ordered crystals, without zero-point energy, spin–orbit coupling, a Hubbard U or long-range dispersion forces."}, "structure": {"cell": {"a": 5.163, "b": 7.85, "c": 6.293}, "sites": [["Ni", "4a", 0, 0, 0], ["S", "4c", 0, 0.3514, 0.25], ["O", "8f", 0, 0.2512, 0.0554], ["O", "8g", 0.2356, 0.4651, 0.25]], "relaxed_in": "r²SCAN", "starting_structure": "a measured one from the Crystallography Open Database", "before_relaxation": {"space_group": "Cmcm", "cell": {"a": 5.155, "b": 7.842, "c": 6.338}, "sites": [["Ni", "4a", 0, 0, 0], ["S", "4c", 0, 0.36, 0.25], ["O", "8f", 0, 0.25, 0.05], ["O", "8g", 0.25, 0.48, 0.25]]}}, "values": {"volume_Å3_per_atom": 10.63, "density_g_per_cm3": 4.03, "formation_energy_eV_per_atom": -1.41, "cohesive_energy_eV_per_atom": 4.57, "band_gap_eV": 2.69, "least_direct_gap_eV": 2.84, "magnetic_order": "antiferromagnetic", "net_spin_moment_μB_per_formula_unit": 0.0, "largest_atomic_spin_moment_μB": 1.68}, "measured": ["Measured at an unlisted temperature: a = 5.155 Å, b = 7.842 Å and c = 6.338 Å (Dimaras, Acta Crystallographica 10, 313, 1957; COD 2310561). The relaxed volume is 0.5% smaller. In the measured cell, the relaxed fractional coordinates put every atom within 0.14 Å of its measured place. One S atom's 4 nearest O in the measured crystal lie at a mean of 1.56 Å, and in the relaxed one the same atoms lie at a mean of 1.48 Å. Either the calculation or the measurement may be at fault, since published coordinates are often much less sure than the cell."], "notes_on_the_results": {"notes": ["Relaxed NiSO₄: space group Cmcm, 12 atoms in the primitive cell, 10.63 Å³ per atom, 4.03 g/cm³", "Neighbours: Ni has 6 O (2 at 2.00 and 4 at 2.10 Å) [NiO₆ octahedron, angles 81 to 99°]. S has 4 O (2 at 1.46 and 2 at 1.51 Å). O1 has 1 S at 1.46 Å and 1 Ni at 2.00 Å (S–O–Ni 133°). O2 has 1 S at 1.51 Å and 2 Ni at 2.10 Å. The shortest Ni–Ni distance is 3.15 Å.", "DFT ends in this structure both from the starting structure and from a learned potential's guess.", "Formation energy: −1.410 eV per atom, from ferromagnetic fcc Ni (space group Fm-3m), orthorhombic S₈ (space group Fddd) and O₂ molecules.", "Cohesive energy: 4.57 eV per atom, from free atoms. The elements' own are Ni 4.65, S 2.95, O 2.84. The calculated values leave out spin–orbit coupling, which lowers the cohesive energy of this crystal by 0.02 eV per atom, to 4.55. That estimate has only the changes in the elements' own cohesive energies.", "Magnetism: antiferromagnetic, with no net moment. Spins are parallel out to 3.15 Å, and opposed in all of the Ni–Ni pairs at 4.70 Å and in none at 5.16 Å. The spins form alternating (010) layers, 3.9 Å apart. The moments within atomic spheres, whose radii are about 0.4 of each atom's shortest bond and so grow with it, are Ni ±1.68, O2 ±0.06 μB.", "This is the lowest state found from ten collinear starts. On the structure relaxed from parallel spins, rougher runs with fewer k-points give the states these energies in meV per Ni, by the share of Ni–Ni pairs that are opposed: this order (none at 3.15 Å and all at 4.70 Å), −16.4; all at 3.15 Å and none at 4.70 Å, −13.0; none at 3.15 Å and half at 4.70 Å, −12.0; half at 3.15 Å and half at 4.70 Å, −11.3; parallel, 0. With the full k-points, and relaxed only where that promised a gain, this state lies 16.4 meV per Ni below parallel spins. Relaxing this order promised next to no gain, so its structure is the one to which the parallel start relaxed. The list leaves out further states, from −10.5 up.", "Band gap (r²SCAN): 2.69 eV, indirect. The least direct gap is 2.84 eV. That is in the zone of the magnetic cell, which is twice as large as the crystal's primitive cell and folds its bands."]}, "run_times": {"this_calculation": ["r²SCAN single point, 16 runs: from 4 s (24 atoms, 24 k-points, spin-polarised, light settings) to 65 s (24 atoms, 144 k-points, spin-polarised) on 4 vCPUs, summing to 3.9 min.", "r²SCAN relaxation, 2 runs (12 atoms, spin-polarised): 11 s (48 k-points, 5 steps) and 17 s (72 k-points, 7 steps) on 4 vCPUs (Intel Xeon 6975P-C).", "r²SCAN single point with band energies, 2 runs (24 atoms, 144 k-points, spin-polarised): 13 s (bands at 28 k-points) and 21 s (bands at 73 k-points) on 16 vCPUs (Intel Xeon).", "Together these used 27 vCPU-minutes."]}}